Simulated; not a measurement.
{"formula": "AsS", "space_group": "C2/m", "property": "effective masses", "method": {"name": "r²SCAN+rVV10 without spin–orbit coupling or phonons, as the bare bands' conductivity masses, averaged over each edge's carriers at 300 K", "program": "The DFT code and BoltzTraP2 26.3.1"}, "notes": ["A carrier's mass is the harmonic mean over directions.", "The distance to the next band is the least at one k-point, among the states within 0.1 eV of the edge.", "Coordinates of k are in the reciprocal axes of the conventional cell."], "caution": "Some of these results are doubtful; see the notes after them.", "values": {"electron_mass_mₑ": 0.34, "electron_masses_by_direction_mₑ": {"along b": 0.16, "at 17° from the normal to the bc plane": 0.5, "at 17° from c": 1.3}, "electron_density_of_states_mass_mₑ": 0.74, "effective_density_of_conduction_states_at_300_K_per_cm3": 1.6e+19, "conduction_bottom_at": "near k = (0.69, 0, 0.28)", "distance_to_the_next_conduction_band_eV": 0.75, "hole_mass_mₑ": 0.6, "hole_masses_by_direction_mₑ": {"at 25° from c": 0.37, "at 15° from [101]": 0.54, "along b": 2.0}, "hole_density_of_states_mass_mₑ": 1.0, "effective_density_of_valence_states_at_300_K_per_cm3": 2.5e+19, "valence_top_at": "near k = (0, 0.07, 0.5)", "distance_to_the_next_valence_band_eV": 1.79}, "structure": {"cell": {"a": 12.888, "b": 3.338, "c": 4.606, "beta": 100.95}, "sites": [["As", "4i", 0.0848, 0, 0.41], ["S", "4i", 0.3467, 0, 0.272]], "relaxed_in": "r²SCAN+rVV10", "starting_structure": "a calculated one from the Alexandria database"}, "ground_state": {"method": "r²SCAN+rVV10", "program": "dft", "energy_above_hull_meV_per_atom": 65, "magnetic_order": "none"}, "notes_on_the_results": {"notes": ["HSE06 puts the valence top at zone-boundary point k = (0, 0, 0.5), so the holes' masses may differ from these.", "The gap of these bands, 0.39 eV, is well under HSE06's with spin–orbit coupling, 0.90, so a light band's mass is probably too light.", "The remaining notes are on the crystal's structure and ground state.", "The crystal lies 65 meV per atom above another structure of this formula, a measured one (COD 4102905) in space group P2_1/c, made of separate As₄S₄ molecules.", "In r²SCAN+rVV10, a gap as narrow as this crystal's is often half the real one, or less."], "on_the_method": {"known_error": "These bands' gap is far from HSE06's, which our tests don't cover, and a light band's mass can then be off by a factor of two or more."}}, "run_times": {"this_property": ["r²SCAN+rVV10 single point with band energies, 6 runs (4 atoms, 240 k-points): from 7 s (bands at 2 k-points) to 13 s (bands at 272 k-points) on 4 vCPUs (AMD EPYC), summing to 61 s.", "BoltzTraP2, band interpolation and Boltzmann transport (4 atoms, 2 bands, 666 irreducible k-points): 15 s on 4 vCPUs (AMD EPYC).", "Together these used 5.1 vCPU-minutes."]}}